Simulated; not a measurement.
{"formula": "Ca2FeGe2", "space_group": "C2/m", "property": "orbital make-up of the electronic states", "method": {"name": "r²SCAN, with Löwdin's projections of the states", "program": "our DFT code", "known_error": "In our tests on 61 crystals, our DFT code and VASP agreed within 0.05 eV on a centre and 1 point on a share nine times in ten, but another choice of orbitals often changes a share by 10 to 60% of itself, and typically moves a centre by 0.1 eV, or by 0.3 for an early metal's d and 0.7 for a metal's p."}, "notes": ["Our DFT code projects the states on free atoms' orbitals, made orthogonal by Löwdin's method, and our own script averages over energy, so counts and shares are approximate.", "A shell's centre is the mean energy of the middle 80% of its filled states, over all its element's atoms, and its marks are the means around their 10% and 90% points. Its count includes its share of the bonds, so a formally empty shell has one too.", "Energies are from the Fermi level, and states are counted down to −12 eV, or −17 for Ge 4s and Ge 4p. A shell may have gaps between its marks, so its centre is a mean and needn't be a level. Weight in a distant band can pull a mark far out, and the centre too.", "Densities of states are of both spins, and are converged to about 5%, except beside narrow peaks and in dips. Those at the Fermi level are averaged over about 0.1 eV, so beside a steep edge they take in its tail.", "The rest of the states lies in shells that aren't named, such as most elements' outer s, or in no orbital, as between the atoms. Most metals' empty p shells aren't projected on, so their neighbours' counts and shares take in part of that weight.", "The empty d shell of Ca is projected on for the shares, and not for the counts.", "The d shell of Ca is wide enough to take in part of the neighbours' states, so its weight at the Fermi level can be too high.", "The remaining notes are on the crystal's structure and ground state.", "r²SCAN puts the magnetic metals Cr, Fe and Co too low in energy beside many of their compounds, so one that has been made can seem unstable, most of all where that element is among its competing phases.", "r²SCAN can give a metal moments that are too large, or that the real one lacks, and can choose the wrong order."], "caution": "The crystal's structure or ground state is in some doubt; see the notes after the results.", "structure": {"cell": {"a": 10.876, "b": 4.371, "c": 10.428, "beta": 119.33}, "sites": [["Ca", "4i", 0.0028, 0, 0.1715], ["Ca", "4i", 0.1834, 0, 0.6039], ["Fe", "4i", 0.2792, 0, 0.133], ["Ge", "4i", 0.3453, 0, 0.9315], ["Ge", "4i", 0.5079, 0, 0.3774]], "relaxed_in": "r²SCAN", "starting_structure": "a calculated one from the Alexandria database"}, "values": {"filled_shells": {"Fe 3d": {"electrons_per_atom": 6.7, "centre_eV": -2.74, "lower_mark_eV": -4.0, "upper_mark_eV": -0.6}, "Ge 4s": {"electrons_per_atom": 1.6, "centre_eV": -8.39, "lower_mark_eV": -9.7, "upper_mark_eV": -4.9}, "Ge 4p": {"electrons_per_atom": 3.7, "centre_eV": -2.18, "lower_mark_eV": -4.5, "upper_mark_eV": -0.6}}, "states_at_the_fermi_level_per_eV_per_atom": 0.16, "mean_states_per_eV_per_atom_in_ranges_from_the_fermi_level": {"−1.5 to 0 eV": 0.66, "−0.3 to 0 eV": 0.39, "0 to 0.3 eV": 0.21, "0 to 1.5 eV": 0.55}, "shares_at_the_fermi_level_percent": {"Fe 3d": 35, "Ge 4p": 31, "Ca 3d": 24, "Ge 4s": 2, "the rest": 8}, "states_at_the_fermi_level_per_eV_per_atom_of_its_element": {"Ca 3d": 0.095, "Fe 3d": 0.28, "Ge 4s": 0.007, "Ge 4p": 0.12}}, "ground_state": {"method": "r²SCAN", "program": "our DFT code", "energy_above_hull_meV_per_atom": 102, "magnetic_order": "antiferromagnetic"}, "notes_on_the_results": {"notes": ["Within 1.5 eV of the Fermi level the density of states, per eV and atom and averaged over about 0.1 eV, is highest (0.94) at the upper end of that range. Within 1.5 eV of the Fermi level it is lowest (0.13) at +0.05 eV.", "The remaining notes are on the crystal's structure and ground state.", "In its magnetic order, a distortion strains the crystal by up to 0.4% and shifts atoms by up to 0.03 Å, which is averaged out in the structure that is given."]}, "run_times": {"this_property": ["Our DFT code, r²SCAN single point with density of states, 2 runs (20 atoms, 140 k-points, 864-point k-mesh for the density of states, spin-polarised): 5.4 to 17 min each on 16 vCPUs.", "Of these, the runs added for the analysis of the shells (methods run: r²SCAN) used 4.6 vCPU-hours.", "Of these, the runs added for the analysis of the Fermi level (methods run: r²SCAN) used 86 vCPU-minutes.", "A calculation may also rest on runs that weren't added for it."]}}